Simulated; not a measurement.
{"material": "amorphous Al₂O₃ on GaSb", "family": "amorphous insulators on silicon, germanium and other cubic channels", "design": {"channel": "GaSb", "host": "Al", "guest": "Al", "share": 0.2, "nitrogen": 0}, "what": "one periodic stack of amorphous Al₂O₃ and GaSb(001), with two interfaces", "formula": "Al74Ga48O123Sb40", "method": "A stack is periodic, with two abrupt interfaces on GaSb(001), and has no native oxide, interlayer, hydrogen or fixed charge. Both of the channel's faces end in Ga. The insulator has just enough extra anions to take the electrons of the faces' cut bonds. The insulator was melted and quenched between the faces by the learned potential PET-MAD, with every mass set to 25 u, under restraints that keep the channel whole, its back bonds free of anions, the anions apart and the film unpolarised. Then r²SCAN relaxed it for up to about eight steps at one k-point, with the channel's inner planes held, and lined up the two sides by the potentials at their atoms. The insulator's edges are medians over 6 cells of the glass alone, which PET-MAD quenched and r²SCAN relaxed. They are from PBE0 with 1/ε∞ of exact exchange, in one snapshot of PET-MAD's zero-point and 300 K vibrations. The channel's edges are HSE06's at r²SCAN's lattice, with the valence edge raised as spin–orbit coupling raises r²SCAN's. The code is our DFT code, but for the channel's lattice and spin–orbit shift and the glass's ε∞, which are VASP's.", "check_against_measurements": {"summary": "This method failed its check, against internal photoemission from one group on 12 channels and photoemission from seven groups on silicon. Between channels, a change in the insulator's conduction edge over the channel's valence edge was 0.68 eV off (root mean square), where 0.5 was allowed and predicting no change gives 0.70. A change of insulator was 0.69 eV off for electrons, against 0.64, and 0.87 for holes, against 0.92. Without silica, both were about twice as far off as predicting no change. Against internal photoemission, the conduction edges of insulators other than silica lay 0.5 eV too low on silicon, on average, and 0.5 eV too high on germanium. Barriers for holes were 0.7 eV too high on average, and Al₂O₃'s and HfO₂'s on silicon 0.9 to 2.3 eV too high. Nine of the alloy channels weren't compared, SiGe among them. The channel's gap, which the barrier for electrons subtracts, is unchecked, as are the density, the permittivity and the bonds.", "properties": {}}, "caveats": ["The potential feels no long-range field, and it sets where the ions near the interface end up, and so the interface's dipole. Melting eight pairs again in r²SCAN moved their mean barriers by up to 0.7 eV, and the standard errors leave that out.", "A stack has a gap if r²SCAN gives it over 0.3 eV at its one k-point. The others are averaged in, and the mean is unsound if they are the majority.", "By our own rule, a cell is partly crystallised if its cations' strongest Bragg peak is over half a perfect crystal's. Glassy ones have 0.15 to 0.4 of it, and some lie between.", "The hybrid's gaps of these glasses can miss those of real films by about 2 eV either way. Silica's is 9.9 eV against a measured 8.9 (Afanas'ev and Stesmans, 2000)."], "against_photoemission": "In this design's mean, the insulator's conduction edge over the channel's valence edge is 0.17 eV below one group's measured value, and the barrier for holes is 1.37 eV above what follows from that group's gap of the insulator.", "this_stack": {"electron_barrier_ev": 2.348, "hole_barrier_ev": 4.386, "r2scan_gap_at_one_k_point_ev": 1.056}, "mean_of_all_stacks": {"electron_barrier_ev": 2.362, "hole_barrier_ev": 4.372, "percent_with_a_gap": 100.0}, "partly_crystallised": false, "strongest_bragg_peak_of_the_cations": 0.191, "mean_atom_of_the_channel_faces": {"bonds_to_insulator_anions": 1.938, "bonds_to_insulator_cations": 0.312, "bonds_along_the_face": 0.0, "share_with_under_four_bonds": 0.188}, "largest_force_left_ev_angstrom": 0.119, "quench_ps": 13.8, "structure_from_learned_potential": {"lattice_angstrom": [[12.272, 0.0, 0.0], [0.0, 12.272, 0.0], [0.0, 0.0, 33.388]], "sites_fractional": [["Ga", 0.02, 0.0286, 0.4592], ["Ga", 0.2341, 0.2202, 0.4517], ["Ga", 0.9844, 0.4811, 0.4479], ["Ga", 0.2223, 0.7474, 0.4684], ["Ga", 0.5101, 0.0087, 0.4514], ["Ga", 0.7312, 0.2168, 0.4569], ["Ga", 0.5151, 0.5266, 0.4669], ["Ga", 0.7056, 0.735, 0.4662], ["Sb", 0.1333, 0.3732, 0.4094], ["Sb", 0.3742, 0.119, 0.4073], ["Sb", 0.119, 0.8741, 0.4156], ["Sb", 0.3676, 0.6289, 0.42], ["Sb", 0.6279, 0.3808, 0.4186], ["Sb", 0.8774, 0.1239, 0.4112], ["Sb", 0.6231, 0.8666, 0.4111], ["Sb", 0.8623, 0.6334, 0.4174], ["Ga", 0.9988, 0.2494, 0.3661], ["Ga", 0.2424, 0.9901, 0.3667], ["Ga", 0.9964, 0.7519, 0.3692], ["Ga", 0.2594, 0.5066, 0.368], ["Ga", 0.5058, 0.2586, 0.3687], ["Ga", 0.7521, 0.9982, 0.3671], ["Ga", 0.49, 0.7422, 0.3686], ["Ga", 0.7483, 0.498, 0.369], ["Sb", 0.125, 0.125, 0.3216], ["Sb", 0.375, 0.375, 0.3216], ["Sb", 0.125, 0.625, 0.3216], ["Sb", 0.375, 0.875, 0.3216], ["Sb", 0.625, 0.125, 0.3216], ["Sb", 0.875, 0.375, 0.3216], ["Sb", 0.625, 0.625, 0.3216], ["Sb", 0.875, 0.875, 0.3216], ["Ga", 0.0, 0.0, 0.2757], ["Ga", 0.25, 0.25, 0.2757], ["Ga", 0.0, 0.5, 0.2757], ["Ga", 0.25, 0.75, 0.2757], ["Ga", 0.5, 0.0, 0.2757], ["Ga", 0.75, 0.25, 0.2757], ["Ga", 0.5, 0.5, 0.2757], ["Ga", 0.75, 0.75, 0.2757], ["Sb", 0.125, 0.375, 0.2297], ["Sb", 0.375, 0.125, 0.2297], ["Sb", 0.125, 0.875, 0.2297], ["Sb", 0.375, 0.625, 0.2297], ["Sb", 0.625, 0.375, 0.2297], ["Sb", 0.875, 0.125, 0.2297], ["Sb", 0.625, 0.875, 0.2297], ["Sb", 0.875, 0.625, 0.2297], ["Ga", 0.0, 0.25, 0.1838], ["Ga", 0.25, 0.0, 0.1838], ["Ga", 0.0, 0.75, 0.1838], ["Ga", 0.25, 0.5, 0.1838], ["Ga", 0.5, 0.25, 0.1838], ["Ga", 0.75, 0.0, 0.1838], ["Ga", 0.5, 0.75, 0.1838], ["Ga", 0.75, 0.5, 0.1838], ["Sb", 0.125, 0.125, 0.1378], ["Sb", 0.375, 0.375, 0.1378], ["Sb", 0.125, 0.625, 0.1378], ["Sb", 0.375, 0.875, 0.1378], ["Sb", 0.625, 0.125, 0.1378], ["Sb", 0.875, 0.375, 0.1378], ["Sb", 0.625, 0.625, 0.1378], ["Sb", 0.875, 0.875, 0.1378], ["Ga", 0.9955, 0.0034, 0.091], ["Ga", 0.2538, 0.2493, 0.0932], ["Ga", 0.0061, 0.4951, 0.0947], ["Ga", 0.2537, 0.7524, 0.0896], ["Ga", 0.5138, 0.9853, 0.0914], ["Ga", 0.7482, 0.2515, 0.0913], ["Ga", 0.4964, 0.5057, 0.0895], ["Ga", 0.7512, 0.7461, 0.0917], ["Sb", 0.1289, 0.3757, 0.0482], ["Sb", 0.387, 0.1225, 0.0507], ["Sb", 0.1135, 0.8692, 0.0441], ["Sb", 0.4018, 0.652, 0.041], ["Sb", 0.6208, 0.3734, 0.0423], ["Sb", 0.8769, 0.1352, 0.0464], ["Sb", 0.6674, 0.8936, 0.0453], ["Sb", 0.8858, 0.6199, 0.0489], ["Ga", 0.9746, 0.284, 0.9993], ["Ga", 0.2108, 0.0436, 0.0197], ["Ga", 0.0287, 0.7097, 0.9973], ["Ga", 0.2303, 0.5446, 0.019], ["Ga", 0.5376, 0.2036, 0.0008], ["Ga", 0.7912, 0.0539, 0.9782], ["Ga", 0.5417, 0.8087, 0.9911], ["Ga", 0.7771, 0.4801, 0.0043], ["O", 0.2043, 0.5881, 0.9006], ["Al", 0.3588, 0.1379, 0.8196], ["O", 0.0916, 0.9691, 0.8557], ["O", 0.1781, 0.9714, 0.6384], ["O", 0.5798, 0.6013, 0.8204], ["Al", 0.1775, 0.0519, 0.883], ["O", 0.3553, 0.1378, 0.6625], ["Al", 0.7337, 0.9073, 0.5574], ["Al", 0.6831, 0.3574, 0.8696], ["Al", 0.2245, 0.484, 0.8639], ["Al", 0.8073, 0.1563, 0.5495], ["O", 0.8585, 0.4065, 0.7098], ["O", 0.565, 0.4103, 0.5896], ["Al", 0.0388, 0.3415, 0.7671], ["Al", 0.7241, 0.1429, 0.8084], ["O", 0.6315, 0.3802, 0.7193], ["Al", 0.7585, 0.9956, 0.8812], ["O", 0.377, 0.2792, 0.8032], ["O", 0.5874, 0.1471, 0.6927], ["O", 0.4644, 0.6179, 0.7034], ["O", 0.7402, 0.2571, 0.5822], ["Al", 0.1543, 0.211, 0.9506], ["O", 0.4012, 0.6567, 0.8596], ["Al", 0.9565, 0.8593, 0.7679], ["O", 0.5586, 0.5921, 0.8997], ["O", 0.6876, 0.3122, 0.9186], ["O", 0.103, 0.8048, 0.7098], ["O", 0.8621, 0.3774, 0.977], ["Al", 0.0295, 0.3942, 0.9076], ["Al", 0.1363, 0.2555, 0.8358], ["O", 0.4125, 0.3733, 0.6525], ["O", 0.9517, 0.3448, 0.577], ["O", 0.1951, 0.4178, 0.6212], ["O", 0.3392, 0.9096, 0.5744], ["Al", 0.3692, 0.2726, 0.6825], ["O", 0.0629, 0.0654, 0.7828], ["Al", 0.4901, 0.5344, 0.8572], ["Al", 0.5441, 0.9646, 0.8496], ["Al", 0.2338, 0.5612, 0.6226], ["Al", 0.4996, 0.7312, 0.8944], ["O", 0.6266, 0.8426, 0.5837], ["O", 0.1489, 0.6271, 0.9874], ["Al", 0.6725, 0.6387, 0.9261], ["Al", 0.0685, 0.9344, 0.6878], ["O", 0.4288, 0.7711, 0.6381], ["O", 0.7871, 0.672, 0.8973], ["O", 0.9992, 0.2356, 0.7339], ["O", 0.8904, 0.7526, 0.7397], ["Al", 0.5968, 0.2676, 0.5821], ["O", 0.686, 0.9657, 0.7396], ["O", 0.7645, 0.5256, 0.7744], ["Al", 0.2144, 0.096, 0.6611], ["O", 0.1569, 0.6424, 0.5927], ["Al", 0.2845, 0.7029, 0.8847], ["O", 0.6004, 0.6427, 0.4918], ["O", 0.8757, 0.1765, 0.9505], ["O", 0.3019, 0.463, 0.7495], ["O", 0.3109, 0.0958, 0.7697], ["O", 0.8993, 0.2483, 0.6397], ["Al", 0.9882, 0.4299, 0.5373], ["Al", 0.9444, 0.829, 0.6075], ["Al", 0.0712, 0.6659, 0.9], ["O", 0.4499, 0.4211, 0.496], ["O", 0.6491, 0.1795, 0.7649], ["O", 0.9828, 0.7058, 0.9444], ["Al", 0.8994, 0.2837, 0.8423], ["O", 0.8768, 0.7093, 0.609], ["O", 0.0793, 0.7928, 0.7893], ["Al", 0.4267, 0.6277, 0.6481], ["Al", 0.3935, 0.9521, 0.7676], ["Al", 0.3949, 0.8788, 0.5254], ["Al", 0.9728, 0.0456, 0.8299], ["O", 0.4277, 0.1941, 0.8677], ["O", 0.6563, 0.7497, 0.7665], ["Al", 0.7372, 0.4649, 0.7284], ["O", 0.2547, 0.9028, 0.7624], ["Al", 0.5705, 0.2597, 0.73], ["O", 0.2414, 0.6552, 0.7492], ["O", 0.7521, 0.864, 0.8694], ["O", 0.1243, 0.1363, 0.4775], ["O", 0.1384, 0.367, 0.8722], ["O", 0.4809, 0.833, 0.7771], ["Al", 0.9934, 0.9846, 0.5532], ["O", 0.3767, 0.5543, 0.605], ["O", 0.946, 0.4034, 0.4899], ["O", 0.3635, 0.4463, 0.8626], ["Al", 0.9085, 0.2717, 0.6932], ["Al", 0.1813, 0.7832, 0.7533], ["O", 0.5758, 0.596, 0.6415], ["O", 0.753, 0.4765, 0.862], ["Al", 0.6035, 0.6515, 0.6908], ["O", 0.4864, 0.9895, 0.5096], ["O", 0.2852, 0.5971, 0.6696], ["O", 0.8663, 0.9188, 0.5764], ["O", 0.7934, 0.2215, 0.505], ["O", 0.2977, 0.2245, 0.5053], ["Al", 0.8186, 0.2992, 0.934], ["O", 0.5871, 0.7508, 0.9414], ["Al", 0.5933, 0.8618, 0.7405], ["O", 0.9525, 0.5668, 0.5512], ["O", 0.4862, 0.1582, 0.9494], ["O", 0.9696, 0.8568, 0.6586], ["Al", 0.584, 0.0957, 0.5195], ["O", 0.1497, 0.0339, 0.553], ["Al", 0.4785, 0.8688, 0.6744], ["O", 0.0274, 0.3782, 0.6741], ["Al", 0.5592, 0.7408, 0.8068], ["O", 0.2288, 0.1465, 0.8468], ["O", 0.8591, 0.104, 0.7944], ["O", 0.166, 0.7738, 0.8751], ["Al", 0.4128, 0.3067, 0.5213], ["Al", 0.5725, 0.0388, 0.9472], ["O", 0.5457, 0.8159, 0.8527], ["Al", 0.0158, 0.2203, 0.5993], ["O", 0.9298, 0.9012, 0.817], ["Al", 0.3775, 0.1619, 0.9157], ["O", 0.7549, 0.2579, 0.8386], ["O", 0.976, 0.7336, 0.866], ["O", 0.2375, 0.2955, 0.702], ["Al", 0.8827, 0.6078, 0.9281], ["O", 0.2781, 0.2459, 0.9325], ["Al", 0.2045, 0.37, 0.5705], ["O", 0.472, 0.9346, 0.97], ["O", 0.2989, 0.0267, 0.9122], ["O", 0.6922, 0.6182, 0.5673], ["O", 0.5534, 0.3945, 0.8504], ["Al", 0.3952, 0.9268, 0.9253], ["Al", 0.7776, 0.6727, 0.7597], ["O", 0.5323, 0.1842, 0.6136], ["Al", 0.0608, 0.8318, 0.8417], ["O", 0.7058, 0.0265, 0.9286], ["Al", 0.4792, 0.8536, 0.5964], ["Al", 0.7264, 0.5606, 0.8234], ["O", 0.4287, 0.2748, 0.7298], ["Al", 0.3339, 0.5777, 0.7188], ["O", 0.9821, 0.6107, 0.6817], ["O", 0.9098, 0.9726, 0.9605], ["O", 0.5057, 0.9879, 0.8995], ["O", 0.1795, 0.5451, 0.8213], ["Al", 0.424, 0.4185, 0.6049], ["O", 0.1712, 0.3041, 0.7861], ["O", 0.8307, 0.1491, 0.7119], ["O", 0.7159, 0.8088, 0.5163], ["Al", 0.9823, 0.4867, 0.7027], ["O", 0.0121, 0.1889, 0.8435], ["O", 0.5914, 0.7947, 0.6922], ["Al", 0.6459, 0.5244, 0.6041], ["Al", 0.1516, 0.3301, 0.662], ["O", 0.3113, 0.8538, 0.4867], ["O", 0.7245, 0.6036, 0.7097], ["O", 0.4548, 0.9445, 0.7176], ["O", 0.9572, 0.9803, 0.5037], ["O", 0.1322, 0.2487, 0.5623], ["O", 0.4976, 0.9636, 0.6356], ["Al", 0.9512, 0.0691, 0.9257], ["O", 0.8897, 0.0522, 0.8777], ["O", 0.4741, 0.7725, 0.5474], ["Al", 0.1021, 0.611, 0.547], ["Al", 0.9415, 0.1027, 0.7492], ["Al", 0.8347, 0.342, 0.6075], ["O", 0.7995, 0.6845, 0.8152], ["O", 0.1541, 0.0465, 0.7062], ["Al", 0.6136, 0.7257, 0.5422], ["Al", 0.1965, 0.9323, 0.5876], ["O", 0.9078, 0.3302, 0.8931], ["O", 0.1356, 0.1516, 0.9972], ["O", 0.6635, 0.0468, 0.842], ["Al", 0.1785, 0.1527, 0.5268], ["O", 0.9929, 0.5329, 0.907], ["O", 0.0642, 0.323, 0.9522], ["O", 0.7645, 0.5692, 0.9584], ["O", 0.1311, 0.4633, 0.5412], ["Al", 0.8356, 0.7604, 0.8577], ["O", 0.3728, 0.7906, 0.914], ["O", 0.7851, 0.4776, 0.6097], ["O", 0.0898, 0.1103, 0.919], ["O", 0.532, 0.2255, 0.5354], ["O", 0.6385, 0.091, 0.9935], ["Al", 0.1851, 0.0363, 0.7586], ["Al", 0.4303, 0.326, 0.8482], ["Al", 0.3045, 0.3157, 0.7577], ["O", 0.6156, 0.114, 0.4683], ["O", 0.0684, 0.4748, 0.7461], ["Al", 0.839, 0.6009, 0.5822], ["Al", 0.184, 0.5321, 0.7715], ["O", 0.1356, 0.6734, 0.5026], ["O", 0.9404, 0.121, 0.5704], ["O", 0.9548, 0.3655, 0.8064], ["O", 0.4403, 0.0134, 0.8165], ["O", 0.3478, 0.3518, 0.5667], ["Al", 0.4997, 0.1009, 0.652], ["O", 0.7012, 0.0494, 0.547], ["Al", 0.9723, 0.743, 0.6941], ["O", 0.0634, 0.8708, 0.5801], ["O", 0.9651, 0.963, 0.7291], ["O", 0.1259, 0.1998, 0.6386], ["Al", 0.6998, 0.0948, 0.7226]]}, "structure_after_r2scan": {"lattice_angstrom": [[12.272, 0.0, 0.0], [0.0, 12.272, 0.0], [0.0, 0.0, 33.388]], "sites_fractional": [["Ga", 0.0101, 0.0232, 0.4585], ["Ga", 0.2248, 0.2157, 0.4514], ["Ga", 0.9794, 0.4816, 0.4477], ["Ga", 0.209, 0.7389, 0.4674], ["Ga", 0.5027, 0.0052, 0.4499], ["Ga", 0.7234, 0.2128, 0.4576], ["Ga", 0.5067, 0.5189, 0.4658], ["Ga", 0.6969, 0.7298, 0.4657], ["Sb", 0.1304, 0.3743, 0.4103], ["Sb", 0.3682, 0.1188, 0.407], ["Sb", 0.1136, 0.8723, 0.4155], ["Sb", 0.3623, 0.6277, 0.4206], ["Sb", 0.6254, 0.3794, 0.4192], ["Sb", 0.8719, 0.1249, 0.4113], ["Sb", 0.6193, 0.8645, 0.411], ["Sb", 0.8578, 0.6338, 0.418], ["Ga", 0.9976, 0.249, 0.3664], ["Ga", 0.2393, 0.9869, 0.3664], ["Ga", 0.9936, 0.7502, 0.3687], ["Ga", 0.2582, 0.5051, 0.3678], ["Ga", 0.5039, 0.2577, 0.3688], ["Ga", 0.7505, 0.9966, 0.367], ["Ga", 0.4869, 0.7397, 0.3684], ["Ga", 0.7469, 0.4967, 0.3691], ["Sb", 0.125, 0.125, 0.3216], ["Sb", 0.375, 0.375, 0.3216], ["Sb", 0.125, 0.625, 0.3216], ["Sb", 0.375, 0.875, 0.3216], ["Sb", 0.625, 0.125, 0.3216], ["Sb", 0.875, 0.375, 0.3216], ["Sb", 0.625, 0.625, 0.3216], ["Sb", 0.875, 0.875, 0.3216], ["Ga", 0.0, 0.0, 0.2757], ["Ga", 0.25, 0.25, 0.2757], ["Ga", 0.0, 0.5, 0.2757], ["Ga", 0.25, 0.75, 0.2757], ["Ga", 0.5, 0.0, 0.2757], ["Ga", 0.75, 0.25, 0.2757], ["Ga", 0.5, 0.5, 0.2757], ["Ga", 0.75, 0.75, 0.2757], ["Sb", 0.125, 0.375, 0.2297], ["Sb", 0.375, 0.125, 0.2297], ["Sb", 0.125, 0.875, 0.2297], ["Sb", 0.375, 0.625, 0.2297], ["Sb", 0.625, 0.375, 0.2297], ["Sb", 0.875, 0.125, 0.2297], ["Sb", 0.625, 0.875, 0.2297], ["Sb", 0.875, 0.625, 0.2297], ["Ga", 0.0, 0.25, 0.1838], ["Ga", 0.25, 0.0, 0.1838], ["Ga", 0.0, 0.75, 0.1838], ["Ga", 0.25, 0.5, 0.1838], ["Ga", 0.5, 0.25, 0.1838], ["Ga", 0.75, 0.0, 0.1838], ["Ga", 0.5, 0.75, 0.1838], ["Ga", 0.75, 0.5, 0.1838], ["Sb", 0.125, 0.125, 0.1378], ["Sb", 0.375, 0.375, 0.1378], ["Sb", 0.125, 0.625, 0.1378], ["Sb", 0.375, 0.875, 0.1378], ["Sb", 0.625, 0.125, 0.1378], ["Sb", 0.875, 0.375, 0.1378], ["Sb", 0.625, 0.625, 0.1378], ["Sb", 0.875, 0.875, 0.1378], ["Ga", 0.9932, 0.0054, 0.0908], ["Ga", 0.254, 0.2493, 0.0928], ["Ga", 0.0037, 0.498, 0.0945], ["Ga", 0.2521, 0.7544, 0.0897], ["Ga", 0.513, 0.9866, 0.0911], ["Ga", 0.7484, 0.2501, 0.0906], ["Ga", 0.4978, 0.5047, 0.0893], ["Ga", 0.75, 0.7476, 0.0911], ["Sb", 0.1308, 0.3807, 0.0482], ["Sb", 0.3858, 0.1221, 0.0495], ["Sb", 0.1098, 0.8687, 0.0438], ["Sb", 0.404, 0.6543, 0.0408], ["Sb", 0.6167, 0.3692, 0.0416], ["Sb", 0.8749, 0.1332, 0.0439], ["Sb", 0.6649, 0.8941, 0.0439], ["Sb", 0.8822, 0.619, 0.0477], ["Ga", 0.9772, 0.2914, 0.0021], ["Ga", 0.209, 0.0424, 0.0196], ["Ga", 0.0235, 0.7112, 0.9963], ["Ga", 0.23, 0.5521, 0.0197], ["Ga", 0.5326, 0.2025, 0.9982], ["Ga", 0.7822, 0.046, 0.976], ["Ga", 0.5356, 0.8056, 0.9909], ["Ga", 0.7718, 0.4761, 0.0046], ["O", 0.1946, 0.5824, 0.8997], ["Al", 0.3472, 0.1322, 0.8186], ["O", 0.0816, 0.9628, 0.8548], ["O", 0.1626, 0.9633, 0.638], ["O", 0.5702, 0.5952, 0.8195], ["Al", 0.1665, 0.0456, 0.8824], ["O", 0.3441, 0.1294, 0.6617], ["Al", 0.7207, 0.8988, 0.5572], ["Al", 0.6739, 0.3504, 0.8695], ["Al", 0.2151, 0.4781, 0.863], ["Al", 0.7949, 0.1465, 0.5501], ["O", 0.848, 0.4005, 0.7077], ["O", 0.5516, 0.4025, 0.5888], ["Al", 0.0266, 0.3349, 0.7664], ["Al", 0.7149, 0.135, 0.8075], ["O", 0.6212, 0.3717, 0.7175], ["Al", 0.7487, 0.9833, 0.8792], ["O", 0.365, 0.2736, 0.8021], ["O", 0.5764, 0.1391, 0.6919], ["O", 0.4526, 0.6098, 0.7022], ["O", 0.7272, 0.247, 0.5829], ["Al", 0.1446, 0.2041, 0.9498], ["O", 0.3915, 0.6493, 0.8599], ["Al", 0.9484, 0.853, 0.7658], ["O", 0.5507, 0.5858, 0.8992], ["O", 0.6801, 0.3128, 0.9193], ["O", 0.0948, 0.7985, 0.7083], ["O", 0.8565, 0.3712, 0.9779], ["Al", 0.0206, 0.3885, 0.907], ["Al", 0.1253, 0.2485, 0.8351], ["O", 0.3981, 0.3675, 0.6516], ["O", 0.9377, 0.335, 0.5749], ["O", 0.1829, 0.4097, 0.6197], ["O", 0.3271, 0.9028, 0.5745], ["Al", 0.3593, 0.2647, 0.6815], ["O", 0.0527, 0.0587, 0.7815], ["Al", 0.4814, 0.528, 0.8568], ["Al", 0.5321, 0.9583, 0.8484], ["Al", 0.2201, 0.5537, 0.6212], ["Al", 0.4899, 0.7244, 0.8941], ["O", 0.6139, 0.8342, 0.5835], ["O", 0.1484, 0.6352, 0.9886], ["Al", 0.6642, 0.6327, 0.9259], ["Al", 0.0605, 0.927, 0.6849], ["O", 0.4169, 0.7638, 0.6376], ["O", 0.779, 0.6643, 0.8968], ["O", 0.988, 0.229, 0.7332], ["O", 0.8822, 0.7446, 0.7381], ["Al", 0.5844, 0.26, 0.5815], ["O", 0.6767, 0.9591, 0.7379], ["O", 0.7516, 0.518, 0.7717], ["Al", 0.2033, 0.0883, 0.6603], ["O", 0.1434, 0.632, 0.5903], ["Al", 0.2749, 0.6976, 0.8842], ["O", 0.5902, 0.638, 0.4907], ["O", 0.8577, 0.1655, 0.9473], ["O", 0.2894, 0.4549, 0.7482], ["O", 0.2995, 0.0904, 0.7688], ["O", 0.8905, 0.2424, 0.6386], ["Al", 0.9737, 0.4193, 0.5348], ["Al", 0.9323, 0.8191, 0.606], ["Al", 0.0624, 0.66, 0.8981], ["O", 0.4406, 0.4141, 0.4954], ["O", 0.64, 0.1728, 0.7639], ["O", 0.9778, 0.701, 0.9434], ["Al", 0.8884, 0.2797, 0.842], ["O", 0.8651, 0.6992, 0.607], ["O", 0.0708, 0.7857, 0.7876], ["Al", 0.4135, 0.6201, 0.6469], ["Al", 0.3843, 0.9464, 0.7666], ["Al", 0.3814, 0.8735, 0.5248], ["Al", 0.9628, 0.0391, 0.8282], ["O", 0.4173, 0.1876, 0.8662], ["O", 0.6489, 0.7436, 0.7657], ["Al", 0.7257, 0.4584, 0.7256], ["O", 0.2463, 0.8959, 0.7615], ["Al", 0.5599, 0.2517, 0.7289], ["O", 0.2317, 0.6478, 0.7481], ["O", 0.7424, 0.8532, 0.8654], ["O", 0.1157, 0.1301, 0.4768], ["O", 0.1281, 0.3612, 0.8712], ["O", 0.4747, 0.8289, 0.7767], ["Al", 0.9813, 0.9764, 0.5524], ["O", 0.3634, 0.5473, 0.6039], ["O", 0.9342, 0.3962, 0.4869], ["O", 0.3541, 0.4402, 0.8618], ["Al", 0.8995, 0.2653, 0.6918], ["Al", 0.1728, 0.7766, 0.7518], ["O", 0.5626, 0.5883, 0.64], ["O", 0.7456, 0.4664, 0.8591], ["Al", 0.5913, 0.6442, 0.689], ["O", 0.4743, 0.9829, 0.5083], ["O", 0.2721, 0.5896, 0.6684], ["O", 0.8538, 0.9098, 0.5757], ["O", 0.7822, 0.2147, 0.5063], ["O", 0.2875, 0.217, 0.5052], ["Al", 0.8112, 0.294, 0.9345], ["O", 0.5779, 0.7443, 0.9412], ["Al", 0.5849, 0.8548, 0.7395], ["O", 0.938, 0.5565, 0.5489], ["O", 0.4769, 0.153, 0.9479], ["O", 0.9599, 0.8472, 0.6569], ["Al", 0.5725, 0.0884, 0.5188], ["O", 0.1382, 0.0272, 0.5528], ["Al", 0.4675, 0.8614, 0.6734], ["O", 0.0192, 0.3698, 0.674], ["Al", 0.5528, 0.7358, 0.8062], ["O", 0.2178, 0.1399, 0.8461], ["O", 0.8486, 0.0957, 0.7927], ["O", 0.1565, 0.7673, 0.8734], ["Al", 0.4021, 0.2998, 0.5205], ["Al", 0.5635, 0.0331, 0.9455], ["O", 0.5339, 0.8097, 0.8523], ["Al", 0.0042, 0.2126, 0.5982], ["O", 0.9226, 0.8948, 0.8149], ["Al", 0.3677, 0.155, 0.9141], ["O", 0.7449, 0.2478, 0.8391], ["O", 0.9666, 0.7266, 0.8644], ["O", 0.227, 0.286, 0.7011], ["Al", 0.8754, 0.6042, 0.9284], ["O", 0.2677, 0.2386, 0.9308], ["Al", 0.192, 0.362, 0.5689], ["O", 0.4646, 0.9298, 0.9692], ["O", 0.2875, 0.0201, 0.9118], ["O", 0.6786, 0.6107, 0.5661], ["O", 0.5437, 0.3876, 0.8504], ["Al", 0.3852, 0.9211, 0.9248], ["Al", 0.7688, 0.665, 0.758], ["O", 0.5187, 0.1797, 0.6137], ["Al", 0.0502, 0.8261, 0.8398], ["O", 0.695, 0.0086, 0.9271], ["Al", 0.4668, 0.8458, 0.5954], ["Al", 0.7165, 0.5505, 0.8209], ["O", 0.4183, 0.2673, 0.7288], ["Al", 0.3221, 0.569, 0.7174], ["O", 0.9767, 0.6032, 0.6804], ["O", 0.9025, 0.9652, 0.9596], ["O", 0.493, 0.9837, 0.8982], ["O", 0.1702, 0.5382, 0.8202], ["Al", 0.4108, 0.4115, 0.6039], ["O", 0.1589, 0.2974, 0.7854], ["O", 0.821, 0.1425, 0.7102], ["O", 0.7039, 0.8027, 0.516], ["Al", 0.9727, 0.4794, 0.7013], ["O", 0.0002, 0.1831, 0.8425], ["O", 0.5797, 0.7871, 0.6915], ["Al", 0.6329, 0.5165, 0.6026], ["Al", 0.1422, 0.3215, 0.6608], ["O", 0.2902, 0.8465, 0.4888], ["O", 0.7135, 0.5977, 0.7074], ["O", 0.4435, 0.9372, 0.7165], ["O", 0.9469, 0.973, 0.5028], ["O", 0.1204, 0.2403, 0.5617], ["O", 0.4868, 0.9559, 0.6347], ["Al", 0.9396, 0.0622, 0.9241], ["O", 0.8792, 0.0415, 0.876], ["O", 0.4615, 0.7669, 0.5463], ["Al", 0.0875, 0.6, 0.5447], ["Al", 0.9317, 0.0951, 0.7476], ["Al", 0.8228, 0.3339, 0.6063], ["O", 0.792, 0.6729, 0.8135], ["O", 0.145, 0.0386, 0.7053], ["Al", 0.6005, 0.7185, 0.5407], ["Al", 0.1837, 0.9246, 0.5867], ["O", 0.8995, 0.3239, 0.8929], ["O", 0.1315, 0.1482, 0.9972], ["O", 0.653, 0.0382, 0.8408], ["Al", 0.1682, 0.1448, 0.5261], ["O", 0.9836, 0.527, 0.907], ["O", 0.0554, 0.3173, 0.9517], ["O", 0.7574, 0.5655, 0.9588], ["O", 0.1167, 0.4528, 0.5394], ["Al", 0.8262, 0.7483, 0.856], ["O", 0.3629, 0.7845, 0.9138], ["O", 0.7718, 0.4692, 0.6081], ["O", 0.0785, 0.1041, 0.9185], ["O", 0.52, 0.2178, 0.5351], ["O", 0.6328, 0.0904, 0.9905], ["Al", 0.1748, 0.0295, 0.7574], ["Al", 0.4202, 0.32, 0.847], ["Al", 0.2922, 0.3074, 0.7564], ["O", 0.6071, 0.1093, 0.4682], ["O", 0.0563, 0.4681, 0.7455], ["Al", 0.8254, 0.592, 0.58], ["Al", 0.1726, 0.5251, 0.7704], ["O", 0.1196, 0.6587, 0.4993], ["O", 0.9283, 0.111, 0.5706], ["O", 0.9405, 0.3593, 0.805], ["O", 0.4283, 0.0076, 0.8156], ["O", 0.3355, 0.3459, 0.5656], ["Al", 0.4885, 0.0925, 0.6511], ["O", 0.688, 0.041, 0.5471], ["Al", 0.9646, 0.7355, 0.6924], ["O", 0.0513, 0.8628, 0.579], ["O", 0.9558, 0.9565, 0.7269], ["O", 0.115, 0.1913, 0.6377], ["Al", 0.6906, 0.0884, 0.7213]]}, "definitions": "The barrier for holes is the channel's valence edge less the insulator's, and that for electrons is the insulator's conduction edge less the channel's. By our own rule, the glass's valence edge passes over one filled level for every 20 anions, which in oxides usually puts it 0.2 to 0.7 eV under the highest, and with nitrogen can put it further. Its conduction edge passes over up to as many empty levels that are spread over fewer than ten atoms.", "run_times": ["r²SCAN and HSE06 on the channel's crystal in our DFT code (8 atoms): 64 s on 16 vCPUs (AMD EPYC).", "melt, quench and vibrations of the glass with PET-MAD, 6 runs (125 atoms): 1,840 to 2,189 s each on 4 vCPUs (Intel Xeon).", "r²SCAN relaxation of the glass in our DFT code, 6 runs (125 atoms): 111 to 282 s each on 16 vCPUs (AMD EPYC, Intel Xeon).", "levels of the glass in our DFT code, once with HSE06 and twice with dielectric-dependent PBE0, 6 runs (125 atoms): 141 to 354 s each on 16 vCPUs (AMD EPYC, Intel Xeon).", "melt and quench of the insulator on the channel with PET-MAD, 10 runs (285 atoms): 723 to 1,754 s each on 16 vCPUs (AMD EPYC, Intel Xeon).", "r²SCAN relaxation of the stack in our DFT code, 10 runs (285 atoms): 217 to 1,145 s each on 16 vCPUs (AMD EPYC, Intel Xeon)."]}